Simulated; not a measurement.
{"formula": "GaN", "crystal": "GaN", "space_group": "P6_3mc", "property": "how much a point defect lowers the lattice thermal conductivity", "of": {"defect": "Nb on Ga's site", "site": "2b (0.3333, 0.6667, 0)", "charge": 2, "unpaired_electrons": 0, "guest's_distance_from_that_site_in_r²SCAN_Å": 0.04, "masses_amu": {"Nb": 92.9, "Ga": 69.7}, "1e20_per_cm3_as_percent_of_the_atoms": 0.11}, "series": ["Defects on Ga's site in GaN, at a charge of +2, as scatterers of heat", "Nb on Ga's site in GaN, at each charge, as a scatterer of heat", "Nb on Ga's site in different crystals, at a charge of +2, as a scatterer of heat"], "method": {"programs": "VASP 6.6.1 for the forces, phono3py 4.13 for three-phonon scattering and the Boltzmann equation, FourPhonon 1.3 for four-phonon scattering, and our own scripts for the sum over the three lowest branches, isotope scattering (by Tamura's formula), relaxations, force constants and T-matrix", "steps": ["The defect's spin and starting structure were taken from a separate search of ours in VASP, among several structures. By that search's energies in r²SCAN, set against HSE06's band edges, this is its stable charge for Fermi levels from 0 to 2.47 eV above the valence-band top, in a gap of 3.21 eV.", "It was relaxed in r²SCAN in supercells of 72 and 192 sites, and from r²SCAN's structure in HSE06 and in PBEsol in 72, each at that method's own lattice constants, in a uniform background charge. Since one k-point can distort a defect in the small supercell, r²SCAN relaxed it there with 3 symmetric ones, and the force that one alone then leaves was taken out of the other two methods' relaxations. Its distances and stretching constants are given for the large supercell in r²SCAN, and for the small one in the other two.", "In each of those, force constants were calculated for the guest and its first neighbours, and for any far-moved or spin-bearing atoms and their neighbours, by moves of ±0.02 Å, with symmetry used for equivalent atoms. In r²SCAN's small supercell that was done for the nearest 18 atoms, out to about the second neighbours, and every method takes the outer ones' part from there. HSE06 and PBEsol take the change from the small supercell to the large one from r²SCAN. Further out, to about 9 Å, the change in the force constants comes from the defect's strain and the pure crystal's third-order constants.", "Each phonon's rate of scattering is the T-matrix's, which holds to all orders for one defect in an endless crystal (after Mingo and others, 2010). It's averaged over the defect's orientations, multiplied by the concentration, and added to the phonon's other rates. A rate that is given for a frequency is a weighted mean over the phonons within about 12% of it, each scaled to it as the fourth power (or within about 20% and as the square, for the pure crystal's). So near a sharp resonance it can be far from the rate at that very frequency. Mass and bonds interfere, so their separate parts don't add up to the whole. A resonance here is a frequency at which one scattering channel's phase shift rises through an odd multiple of π/2, where that channel scatters as strongly as it can. It may be sharp or very broad, and is counted only if the shift goes on by at least 0.1π before it falls back. The shifts are found with the crystal's spectrum smoothed over about 0.2% of its highest frequency, so a resonance that needs a sharper feature of that spectrum, such as a flat band's edge, isn't counted. In 200 tests on coarser grids of frequencies and wavevectors, 96% gave the same result within 3%. In the others the lowest resonance moved by up to 60%, or was found on only one grid.", "The pure crystal was relaxed in each method, at 0 K and with no thermal expansion. HSE06's was relaxed in r²SCAN with the hybrid's change in the forces and stress added, as found in a supercell of 72 atoms.", "Its harmonic force constants come from moving each atom by ±0.02 Å, in r²SCAN in a supercell of 192 atoms. HSE06's and PBEsol's are those, plus the method's own difference from r²SCAN in 72 atoms. Each supercell has one k-point, away from Γ, and a cutoff of 420 eV. The dipoles' long-range part has VASP's Born charges in PBEsol, and the electronic permittivity in r²SCAN from our DFT code. It's multiplied by 1.05 in HSE06 and 0.91 in PBEsol, as fitted to their distant force constants.", "Its third- and fourth-order constants were fitted to the forces in small, randomly shaken supercells, in r²SCAN and in PBEsol. HSE06 has no fit of its own. It takes r²SCAN's, with the third order multiplied by 0.99, the ratio of the two methods' cubic forces in one shaken supercell.", "The conductivity is the lattice's alone, with three-phonon, four-phonon and natural isotope scattering, and is a mean over directions unless one is named. Relaxation times were summed over a mesh of 10,935 wavevectors, except in the three lowest branches, which our own script summed over 6,000 distinct ones that crowd towards Γ. There the three- and four-phonon rates are interpolated, with the three-phonon ones near Γ calculated on meshes two and four times as fine. For longer waves than were calculated, both are taken to fall as the square of the frequency. What the full solution of the Boltzmann equation adds to the relaxation times' result was taken from a mesh of 2,025 wavevectors, and the tunnelling between branches was added."], "known_error": "This method missed our pass mark against measurements at 300 K. For 11 impurities that give few free carriers, r²SCAN's added thermal resistivity is typically off by a factor of 1.6, either way, where the mark was 1.5. The worst three are off by 2.5 to 3, and the conductivity itself typically by 22%. Of 21 pairs of their samples that differ clearly, 15 are in the right order. A twelfth impurity gave no result. It's much worse for dopants that give free carriers. For five in Si, 3C-SiC and GaN, the measured added resistivity is typically four times r²SCAN's, and can be far more, probably because the carriers' own scattering is left out. So these values aren't those of a crystal with that many free carriers. The change in the force constants is cut off beyond the nearest atoms, in every method alike. Against r²SCAN's own forces for a frozen sound wave, on ten dopants, that put the bonds' part of the scattering off by about 10% in the middle of the acoustic band, and by a typical factor of 1.5 (2.7 at worst) at the lowest frequencies tested, either way. Against published calculations of 12 defects, r²SCAN's added resistivity is within 40% for nine. For three shallow dopants it's about two to four times smaller than theirs, which we haven't explained."}, "results": {"r²SCAN": {"mean_conductivity_at_300_K_without_free_carriers_W_per_m_K": {"pure": 236, "1e17 per cm³": 236, "1e18 per cm³": 234, "1e19 per cm³": 220, "1e20 per cm³": 151, "1e21 per cm³": 62.7}, "defects_per_cm3_that_lower_it_by": {"a tenth": 1.5e+19, "half": 2.2e+20}, "with_1e20_defects_per_cm3": {"fall_at_300_K_percent": 36, "added_thermal_resistivity_at_300_K_m_K_per_kW": 2.4, "conductivity_at_300_K_with_part_of_the_scattering_W_per_m_K": {"the change of mass alone": 204, "the change of the bonds alone": 157}, "other_conductivities_W_per_m_K": {"across c, at 300 K": {"pure": 234, "with_defects": 154}, "along c, at 300 K": {"pure": 241, "with_defects": 144}, "at 200 K": {"pure": 388, "with_defects": 227}, "at 400 K": {"pure": 169, "with_defects": 115}, "at 600 K": {"pure": 106, "with_defects": 79.0}, "with boundaries that limit free paths to 20 nm, at 300 K": {"pure": 21.3, "with_defects": 17.6}, "with boundaries that limit free paths to 100 nm, at 300 K": {"pure": 61.5, "with_defects": 42.6}, "with boundaries that limit free paths to 1000 nm, at 300 K": {"pure": 147, "with_defects": 88.4}}, "below_which_half_of_the_heat_is_carried_by_relaxation_times_at_300_K": {"frequency_THz": {"pure": 3.5}, "free_path_nm": {"pure": 350}}, "mean_scattering_rates_of_phonons_at_300_K_per_ns": {"1 THz": {"by_the_defects": 0.056, "by_their_mass_alone": 0.0052, "by_their_bonds_alone": 0.05, "in_the_pure_crystal": 1.3}, "1.5 THz": {"by_the_defects": 0.29, "by_their_mass_alone": 0.028, "by_their_bonds_alone": 0.25, "in_the_pure_crystal": 2.2}, "2 THz": {"by_the_defects": 0.9, "by_their_mass_alone": 0.1, "by_their_bonds_alone": 0.79, "in_the_pure_crystal": 3.9}, "3 THz": {"by_the_defects": 4.7, "by_their_mass_alone": 0.76, "by_their_bonds_alone": 3.7, "in_the_pure_crystal": 12}, "4 THz": {"by_the_defects": 25, "by_their_mass_alone": 5.9, "by_their_bonds_alone": 13, "in_the_pure_crystal": 30}, "6 THz": {"by_the_defects": 31, "by_their_mass_alone": 9.2, "by_their_bonds_alone": 31, "in_the_pure_crystal": 27}}}, "lowest_resonance": "none up to 8 THz, below which over 90% of the pure crystal's heat is carried", "the_guest's_neighbours": [{"to": "4 N", "distance_Å": 1.95, "stretching_constant_eV_per_Å2": 16.3}], "Ga's_neighbours_in_the_pure_crystal": [{"to": "4 N", "distance_Å": 1.95, "stretching_constant_eV_per_Å2": 8.2}], "principal_stiffnesses_against_moving_that_atom_alone_eV_per_Å2": {"Nb": [31.7, 35.8, 35.8], "Ga in the pure crystal": [18.7, 19.2, 19.2]}}, "HSE06": {"mean_conductivity_at_300_K_without_free_carriers_W_per_m_K": {"pure": 234, "1e17 per cm³": 234, "1e18 per cm³": 233, "1e19 per cm³": 218, "1e20 per cm³": 151, "1e21 per cm³": 64.5}, "defects_per_cm3_that_lower_it_by": {"a tenth": 1.5e+19, "half": 2.3e+20}, "with_1e20_defects_per_cm3": {"fall_at_300_K_percent": 36, "added_thermal_resistivity_at_300_K_m_K_per_kW": 2.3, "conductivity_at_300_K_with_part_of_the_scattering_W_per_m_K": {"the change of mass alone": 203, "the change of the bonds alone": 157}, "other_conductivities_W_per_m_K": {"across c, at 300 K": {"pure": 235, "with_defects": 156}, "along c, at 300 K": {"pure": 234, "with_defects": 143}, "at 200 K": {"pure": 390, "with_defects": 230}, "at 400 K": {"pure": 167, "with_defects": 114}, "at 600 K": {"pure": 104, "with_defects": 78.1}, "with boundaries that limit free paths to 20 nm, at 300 K": {"pure": 21.5, "with_defects": 17.5}, "with boundaries that limit free paths to 100 nm, at 300 K": {"pure": 60.9, "with_defects": 41.6}, "with boundaries that limit free paths to 1000 nm, at 300 K": {"pure": 144, "with_defects": 86.2}}, "below_which_half_of_the_heat_is_carried_by_relaxation_times_at_300_K": {"frequency_THz": {"pure": 3.4}, "free_path_nm": {"pure": 370}}, "mean_scattering_rates_of_phonons_at_300_K_per_ns": {"1 THz": {"by_the_defects": 0.055, "by_their_mass_alone": 0.0049, "by_their_bonds_alone": 0.049, "in_the_pure_crystal": 1.2}, "1.5 THz": {"by_the_defects": 0.28, "by_their_mass_alone": 0.027, "by_their_bonds_alone": 0.25, "in_the_pure_crystal": 2.1}, "2 THz": {"by_the_defects": 0.88, "by_their_mass_alone": 0.095, "by_their_bonds_alone": 0.77, "in_the_pure_crystal": 3.9}, "3 THz": {"by_the_defects": 4.6, "by_their_mass_alone": 0.71, "by_their_bonds_alone": 3.6, "in_the_pure_crystal": 12}, "4 THz": {"by_the_defects": 24, "by_their_mass_alone": 5.3, "by_their_bonds_alone": 12, "in_the_pure_crystal": 30}, "6 THz": {"by_the_defects": 34, "by_their_mass_alone": 9.7, "by_their_bonds_alone": 35, "in_the_pure_crystal": 29}}}, "lowest_resonance": "none up to 8 THz, below which over 90% of the pure crystal's heat is carried", "the_guest's_neighbours": [{"to": "4 N", "distance_Å": 1.94, "stretching_constant_eV_per_Å2": 16.7}], "Ga's_neighbours_in_the_pure_crystal": [{"to": "3 N", "distance_Å": 1.94, "stretching_constant_eV_per_Å2": 8.1}, {"to": "1 N", "distance_Å": 1.95, "stretching_constant_eV_per_Å2": 7.6}], "principal_stiffnesses_against_moving_that_atom_alone_eV_per_Å2": {"Nb": [32.8, 37.3, 37.3], "Ga in the pure crystal": [18.4, 19.4, 19.4]}}, "PBEsol": {"mean_conductivity_at_300_K_without_free_carriers_W_per_m_K": {"pure": 221, "1e17 per cm³": 221, "1e18 per cm³": 219, "1e19 per cm³": 205, "1e20 per cm³": 140, "1e21 per cm³": 58.5}, "defects_per_cm3_that_lower_it_by": {"a tenth": 1.5e+19, "half": 2.1e+20}, "with_1e20_defects_per_cm3": {"fall_at_300_K_percent": 36, "added_thermal_resistivity_at_300_K_m_K_per_kW": 2.6, "conductivity_at_300_K_with_part_of_the_scattering_W_per_m_K": {"the change of mass alone": 192, "the change of the bonds alone": 146}, "other_conductivities_W_per_m_K": {"across c, at 300 K": {"pure": 220, "with_defects": 144}, "along c, at 300 K": {"pure": 223, "with_defects": 133}, "at 200 K": {"pure": 367, "with_defects": 212}, "at 400 K": {"pure": 157, "with_defects": 107}, "at 600 K": {"pure": 97.0, "with_defects": 72.7}, "with boundaries that limit free paths to 20 nm, at 300 K": {"pure": 20.6, "with_defects": 16.9}, "with boundaries that limit free paths to 100 nm, at 300 K": {"pure": 58.6, "with_defects": 40.1}, "with boundaries that limit free paths to 1000 nm, at 300 K": {"pure": 138, "with_defects": 82.0}}, "below_which_half_of_the_heat_is_carried_by_relaxation_times_at_300_K": {"frequency_THz": {"pure": 3.4}, "free_path_nm": {"pure": 350}}, "mean_scattering_rates_of_phonons_at_300_K_per_ns": {"1 THz": {"by_the_defects": 0.066, "by_their_mass_alone": 0.0056, "by_their_bonds_alone": 0.06, "in_the_pure_crystal": 1.3}, "1.5 THz": {"by_the_defects": 0.34, "by_their_mass_alone": 0.031, "by_their_bonds_alone": 0.3, "in_the_pure_crystal": 2.4}, "2 THz": {"by_the_defects": 1.1, "by_their_mass_alone": 0.11, "by_their_bonds_alone": 0.95, "in_the_pure_crystal": 4.1}, "3 THz": {"by_the_defects": 5.8, "by_their_mass_alone": 0.86, "by_their_bonds_alone": 4.5, "in_the_pure_crystal": 13}, "4 THz": {"by_the_defects": 31, "by_their_mass_alone": 7.2, "by_their_bonds_alone": 18, "in_the_pure_crystal": 33}, "6 THz": {"by_the_defects": 32, "by_their_mass_alone": 8.4, "by_their_bonds_alone": 34, "in_the_pure_crystal": 29}}}, "lowest_resonance": {"frequency_THz": 7.7}, "the_guest's_neighbours": [{"to": "4 N", "distance_Å": 1.95, "stretching_constant_eV_per_Å2": 16.3}], "Ga's_neighbours_in_the_pure_crystal": [{"to": "4 N", "distance_Å": 1.95, "stretching_constant_eV_per_Å2": 7.9}], "principal_stiffnesses_against_moving_that_atom_alone_eV_per_Å2": {"Nb": [30.9, 34.9, 34.9], "Ga in the pure crystal": [17.7, 18.4, 18.4]}}}, "agreement": "At 300 K, 1e20 of these defects per cm³ lower the mean conductivity by 36% in r²SCAN, 36% in HSE06 and 36% in PBEsol. So the methods agree closely on the added resistivity, whose largest value is 1.11 times the smallest. Beside that of the Ga that it replaces, the guest's mean stiffness is 81% higher in r²SCAN, 88% higher in HSE06 and 85% higher in PBEsol. In every method the change of the bonds alone scatters more than that of mass. The lowest resonance is at 7.7 THz in PBEsol, but r²SCAN and HSE06 have none in the range that was searched.", "structure": {"host": {"cell_in_Å": {"r²SCAN": {"a": 3.189, "c": 5.193}, "HSE06": {"a": 3.184, "c": 5.18}, "PBEsol": {"a": 3.181, "c": 5.182}}, "sites_in_r²SCAN": [["Ga", "2b", 0.3333, 0.6667, 0.0], ["N", "2b", 0.3333, 0.6667, 0.3768]], "starting_structure": "a calculated one from the Materials Project"}, "the_guest's_place_in_r²SCAN_as_fractions_of_the_cell": [0.332, 0.666, 0.993], "nearby_atoms_in_r²SCAN_in_Å_from_the_guest_with_x_along_a_and_y_in_the_plane_of_a_and_b": [["Nb", 0.0, 0.0, 0.0], ["N", 0.0, 0.0, 1.95], ["N", 1.61, -0.92, -0.6], ["N", 0.01, 1.85, -0.6], ["N", -1.61, -0.93, -0.6], ["N", 0.0, 0.0, -3.17], ["Ga", 1.62, -0.93, -2.63], ["Ga", 0.0, 1.87, -2.63], ["Ga", -1.62, -0.93, -2.64], ["Ga", -1.64, 2.81, 0.05], ["Ga", 1.61, -2.83, 0.05], ["Ga", 3.26, 0.02, 0.05], ["Ga", 1.65, 2.81, 0.05], ["Ga", -3.26, 0.02, 0.05], ["Ga", -1.61, -2.83, 0.05], ["Ga", 1.65, -0.95, 2.67], ["Ga", 0.0, 1.9, 2.67], ["Ga", -1.65, -0.95, 2.67]]}, "notes": {"on all the methods": ["These values are for this defect alone, spread at random, with no clusters or precipitates. The higher concentrations may be far more than the crystal can dissolve.", "A charged defect comes with free carriers or with other defects that balance its charge, and their own scattering is left out, as is any heat that carriers conduct. For a shallow dopant, the free carriers can scatter more than the dopant does.", "The charge's pull on the ions is included only within the supercell. In 16 tests in r²SCAN, carrying it on to 11 Å by Coulomb's law typically raised the added resistivity by about 10% (from −4 to +21%), so it's probably a little low here, unless other charges screen that pull. The rates at the lowest frequencies typically rose by half, and at most nearly threefold, while some others fell. In 56 more tests it moved the lowest resonance by over 10% in about a tenth, and at most by a factor of two.", "Spin–orbit coupling is left out.", "In r²SCAN, the added resistivity at 1e20 per cm³ changes by 1.4% without the finest mesh of wavevectors, by relaxation times, and by 7.6% if the second neighbours' own force constants come from the strain alone.", "In the small supercell, one k-point leaves a force of up to 0.18 eV/Å in r²SCAN on the structure that was relaxed with several. So the defect feels its periodic images strongly there, and the other methods' differences from r²SCAN are less sure.", "The pure crystal's own force constants and scattering rates were calculated once beforehand, in 599 core-hours, which the runs below leave out.", "VASP prints its BRMIX warning once in a charged cell's first, rough run, since that starts from neutral atoms' density. That one is harmless."]}, "run_times": ["r²SCAN relaxation in VASP, 3 runs (72 to 192 atoms): 472 to 1,555 s each on 32 vCPUs (AMD EPYC, Intel Xeon).", "r²SCAN relaxation in VASP (72 atoms): 119 s on 16 vCPUs (Intel Xeon).", "r²SCAN force constants in VASP, 2 runs (72 atoms): 2,328 to 2,341 s each on 16 vCPUs (AMD EPYC).", "the change in the force constants, and the supercell's stability, 4 runs: 2 s each on 4 vCPUs (AMD EPYC, Intel Xeon).", "r²SCAN force constants in VASP, 3 runs (192 atoms): 3,461 to 5,278 s each on 32 vCPUs (AMD EPYC).", "the T-matrix, and the Boltzmann equation in phono3py, 3 runs: 196 to 262 s each on 16 vCPUs (AMD EPYC, Intel Xeon).", "the scattering's phase shifts, for any resonances, 3 runs: 60 to 76 s each on 16 vCPUs (AMD EPYC).", "HSE06 relaxation in VASP (72 atoms): 618 s on 32 vCPUs (Intel Xeon).", "HSE06 force constants in VASP, 3 runs (72 atoms): 1,447 to 1,783 s each on 32 vCPUs (AMD EPYC, Intel Xeon).", "PBEsol relaxation in VASP (72 atoms): 104 s on 16 vCPUs (Intel Xeon).", "PBEsol force constants in VASP (72 atoms): 731 s on 16 vCPUs (Intel Xeon)."]}